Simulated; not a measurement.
{"formula": "Y3Mg3RhIrCu", "space_group": "P-6", "property": "orbital make-up of the electronic states", "method": {"name": "r²SCAN, with Löwdin's projections of the states", "program": "our DFT code", "known_error": "In our tests on 61 crystals, our DFT code and VASP agreed within 0.05 eV on a centre and 1 point on a share nine times in ten, but another choice of orbitals often changes a share by 10 to 60% of itself, and typically moves a centre by 0.1 eV, or by 0.3 for an early metal's d and 0.7 for a metal's p."}, "notes": ["Our DFT code projects the states on free atoms' orbitals, made orthogonal by Löwdin's method, and our own script averages over energy, so counts and shares are approximate.", "A shell's centre is the mean energy of the middle 80% of its filled states, over all its element's atoms, and its marks are the means around their 10% and 90% points. Its count includes its share of the bonds, so a formally empty shell has one too.", "Energies are from the Fermi level, and states are counted down to −12 eV, or −17 for Y 4d. A shell may have gaps between its marks, so its centre is a mean and needn't be a level. Weight in a distant band can pull a mark far out, and the centre too.", "Densities of states are of both spins, and are converged to about 5%, except beside narrow peaks and in dips. Those at the Fermi level are averaged over about 0.1 eV, so beside a steep edge they take in its tail.", "The rest of the states lies in shells that aren't named, such as most elements' outer s, or in no orbital, as between the atoms. Most metals' empty p shells aren't projected on, so their neighbours' counts and shares take in part of that weight.", "The d shell of Y is wide enough to take in part of the neighbours' states, so its weight in the filled states and at the Fermi level can be too high.", "These states are calculated without spin–orbit coupling, which would split Ir 5d."], "values": {"filled_shells": {"Y 4d": {"electrons_per_atom": 2.2, "centre_eV": -2.23, "lower_mark_eV": -3.9, "upper_mark_eV": -0.3}, "Rh 4d": {"electrons_per_atom": 8.6, "centre_eV": -2.26, "lower_mark_eV": -3.0, "upper_mark_eV": -1.4}, "Ir 5d": {"electrons_per_atom": 8.3, "centre_eV": -2.5, "lower_mark_eV": -3.3, "upper_mark_eV": -1.5}, "Cu 3d": {"electrons_per_atom": 9.8, "centre_eV": -3.31, "lower_mark_eV": -3.7, "upper_mark_eV": -2.9}}, "states_at_the_fermi_level_per_eV_per_atom": 0.63, "mean_states_per_eV_per_atom_in_ranges_from_the_fermi_level": {"−1.5 to 0 eV": 0.47, "−0.3 to 0 eV": 0.64, "0 to 0.3 eV": 0.67, "0 to 1.5 eV": 0.62}, "shares_at_the_fermi_level_percent": {"Y 4d": 48, "Rh 4d": 6, "Ir 5d": 5, "Cu 3d": 1, "the rest": 39}, "states_at_the_fermi_level_per_eV_per_atom_of_its_element": {"Y 4d": 0.91, "Rh 4d": 0.35, "Ir 5d": 0.3, "Cu 3d": 0.075}}, "structure": {"cell": {"a": 7.344, "c": 3.983}, "sites": [["Y", "3j", 0.0856, 0.3367, 0], ["Mg", "3k", 0.4218, 0.3333, 0.5], ["Rh", "1b", 0, 0, 0.5], ["Ir", "1d", "1/3", "2/3", 0.5], ["Cu", "1e", "2/3", "1/3", 0]], "relaxed_in": "r²SCAN", "starting_structure": "a calculated one from the Open Quantum Materials Database"}, "ground_state": {"method": "r²SCAN", "program": "our DFT code", "energy_above_hull_meV_per_atom": 0, "magnetic_order": "none"}, "notes_on_the_results": {"notes": ["Within 1.5 eV of the Fermi level the density of states, per eV and atom and averaged over about 0.1 eV, is highest (0.71) at +0.35 eV. Within 1.5 eV of the Fermi level it is lowest (0.22) at −0.65 eV."]}, "run_times": {"this_property": ["Our DFT code, r²SCAN single point with density of states (9 atoms, 324 k-points, 2,057-point k-mesh for the density of states): 27 s on 16 vCPUs (AMD EPYC)."]}}